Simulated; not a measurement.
{"reaction": "AsH2(NHtBu) → AsH2(NH2) + Me2C=CH2", "what": "Loss of an alkene from NHtBu in (tert-butylamino)arsine, in the gas", "ligands": {"NHtBu": "tert-butylamido", "NH2": "amido"}, "about": "Each species is calculated as one uncharged molecule in vacuum, in its lowest form found, whatever its form in a real solid, liquid or vapour. Molecules are chosen to fill series, and some have never been made.", "series": ["Loss of an alkene from NHtBu in MH2(NHtBu), in the gas", "Loss of an alkene from X in AsH2X, in the gas"], "method": {"program": "The DFT code, in Gaussian basis sets, with all electrons and scalar relativity (X2C).", "structures": "Shapes, conformers and spins were searched with the learned potential OrbMol-v2. The lowest few of each spin were then relaxed in PBE0-D3(BJ), which also gave the harmonic vibrations. That used x2c-TZVPPall on C and H, and the energies' basis on other atoms.", "energies": "Single points on those structures, each with a search for lower electronic states, in x2c-TZVPPall (quadruple zeta from K on) with added diffuse functions, and with no counterpoise correction. Open shells are unrestricted, and so is a singlet where that lowers it. Each species has the spin that is lowest in ωB97M-V, which is the main method. ωB97M(2) is a double hybrid.", "CCSD(T)": "On restricted Hartree–Fock orbitals, in x2c-TZVPPall, plus MP2's change on going to x2c-QZVPPall with added diffuse functions. Hf to Hg instead have cc-pwCVTZ-PP and cc-pwCVQZ-PP, with core potentials. The valence is correlated, with any shells just under it, and the rest is frozen. It isn't extrapolated to a complete basis.", "thermal_terms": "An ideal gas at 1 bar, of rigid rotors with PBE0-D3(BJ)'s unscaled harmonic vibrations. The entropy of modes under about 100 cm⁻¹ is damped by Grimme's formula. Only one conformer counts, so entropies and free energies of floppy molecules are rough. All the methods share these terms, and the spin–orbit shift.", "charges_and_bond_orders": "Intrinsic charges and spin populations come from the DFT code's own form of intrinsic atomic orbitals, and bond orders are Wiberg–Mayer indices in similar orbitals.", "spin_orbit_coupling": "Only degenerate radicals' first-order lowering is counted, from their PBE0 orbitals, or for a free atom from the DFT code's built-in PBE atom."}, "check_against_measurements": "This kind of step is unchecked, as the check had no such case. On 16 measured enthalpies of reductive elimination (of H2, CH4, SiH4 or a halogen, mostly from groups 13 and 14), ωB97M-V is off by a mean of 11 kJ/mol (3.7%), and passes the marks that were set beforehand.", "check_of_the_search": "Of 139 random reactions that were searched again, with 2.5 times the effort and other random starts, 0 of 263 species and 2 of 32 saddles came out over 4 kJ/mol lower. The largest fall in a barrier was 41 kJ/mol (13%). The reaction enthalpies moved by a mean of 0.1 kJ/mol (0.04%). That leaves out 1 whose repeat hadn't ended.", "products_less_reactants": {"enthalpy_at_298_K_kJ_per_mol": {"ωB97M-V": 67.3, "PBE0-D3(BJ)": 73.8, "r²SCAN-D4": 66.8, "ωB97M(2)": 71.5, "CCSD(T)": 69.2}, "agreement": "The 5 values agree on its sign. They span 7 kJ/mol, or 10% of ωB97M-V's.", "its_parts_kJ_per_mol": {"ωB97M-V electronic energy": 76.5, "spin–orbit shift": 0.0, "PBE0-D3(BJ) zero-point energy": -12.6, "heating to 298 K": 3.5}, "PBE0-D3(BJ)_entropy_at_298_K_J_per_mol_K": 181, "ωB97M-V_Gibbs_energy_at_1_bar_kJ_per_mol": {"298 K": 13, "500 K": -24, "700 K": -60}, "D3(BJ)_dispersion's_part_of_PBE0's_value_kJ_per_mol": 15.9}, "barrier": {"path": "One step, in the reactant's spin, in which a hydrogen moves from the alkyl group's second carbon to the ligand's donor atom, whose bond to that group breaks. No other mechanism was searched, and one may be faster.", "search": "It's the lowest found in 24 tries with the learned potential OrbMol-v2, refined in PBE0-D3(BJ). Only the potential's own saddle, which lies close by, was followed downhill to both sides.", "check_against_measurements": "This kind of step is unchecked, as the check had no such case. A check on 9 measured activation energies (of β-hydride elimination from alkyls of B, Al and Ga, and of the decay of SiH4, Si2H6 and GeH4) missed its marks, as only 5 gave a saddle in PBE0. With ωB97M-V added for such saddles, 9 of the same cases give one, and ωB97M-V is off by a mean of 10 kJ/mol (6.3%), and most on Si2H6, whose saddle lies under its products. Its changes between like molecules are 83% off, and too few are clear for a verdict.", "from_the_separate_reactants_to_the_saddle_without_tunnelling": {"enthalpy_at_298_K_kJ_per_mol": {"ωB97M-V": 284.4, "PBE0-D3(BJ)": 266.3, "r²SCAN-D4": 253.0, "ωB97M(2)": 285.1, "CCSD(T)": 279.8}, "agreement": "The 5 values agree on its sign. They span 32 kJ/mol, or 11% of ωB97M-V's.", "its_parts_kJ_per_mol": {"ωB97M-V electronic energy": 301.3, "spin–orbit shift": 0.0, "PBE0-D3(BJ) zero-point energy": -17.3, "heating to 298 K": 0.4}, "PBE0-D3(BJ)_entropy_at_298_K_J_per_mol_K": 4, "ωB97M-V_Gibbs_energy_at_1_bar_kJ_per_mol": {"298 K": 283, "500 K": 283, "700 K": 282}, "D3(BJ)_dispersion's_part_of_PBE0's_value_kJ_per_mol": -0.6}, "saddle_in_PBE0-D3(BJ)": {"imaginary_wavenumber_cm⁻¹": 1181, "breaking": [{"bond": "C–H", "length_Å": 1.699, "order": 0.27}, {"bond": "N–C", "length_Å": 1.615, "order": 0.78}], "forming": [{"bond": "N–H", "length_Å": 1.14, "order": 0.6}], "moving_hydrogen's_intrinsic_charge_e": 0.3, "centre's_intrinsic_charge_e": 0.27, "atoms_Å": "As 0.000 0.000 0.000; H 0.815 -1.007 -0.799; H -0.353 -1.038 1.046; C -1.558 -1.835 -3.033; C -2.211 -1.706 -1.672; C -3.640 -1.341 -1.628; C -1.836 -2.844 -0.751; N -1.673 -0.340 -0.998; H -0.466 -1.852 -2.973; H -1.861 -1.016 -3.690; H -1.880 -2.767 -3.499; H -4.287 -2.004 -1.061; H -2.765 -0.226 -0.692; H -4.076 -0.991 -2.560; H -0.755 -2.965 -0.647; H -2.269 -2.701 0.241; H -2.241 -3.769 -1.163; H -1.643 0.323 -1.775"}}, "rates": {"method": "Transition-state theory for this one path, with no tunnelling or recrossing. It's capped where the step or its reverse would outrun the collisions of hard spheres 5 Å across. It's the forward rate alone, in the high-pressure limit, so a small molecule at a reactor's pressure can be far slower, and a surface far faster. The rates aren't checked against measurements, and an error of 10 kJ/mol changes one 8-fold at 300 °C. The methods share their entropies, whose error can be tenfold too, and isn't in the spread.", "200 °C": {"log10_of_the_rate_per_s": {"ωB97M-V": -18.2, "PBE0-D3(BJ)": -16.2, "r²SCAN-D4": -14.8, "ωB97M(2)": -18.3, "CCSD(T)": -17.7}, "spread_across_methods_in_powers_of_ten": 3.5, "in_ωB97M-V": {"set_by": "the saddle", "ΔH_kJ_per_mol": 285, "log10_of_the_prefactor_of_exp(−ΔH/RT)_per_s": 13.2}}, "300 °C": {"log10_of_the_rate_per_s": {"ωB97M-V": -12.7, "PBE0-D3(BJ)": -11.0, "r²SCAN-D4": -9.8, "ωB97M(2)": -12.7, "CCSD(T)": -12.2}, "spread_across_methods_in_powers_of_ten": 2.9, "in_ωB97M-V": {"set_by": "the saddle", "ΔH_kJ_per_mol": 285, "log10_of_the_prefactor_of_exp(−ΔH/RT)_per_s": 13.3}}, "400 °C": {"log10_of_the_rate_per_s": {"ωB97M-V": -8.7, "PBE0-D3(BJ)": -7.3, "r²SCAN-D4": -6.3, "ωB97M(2)": -8.8, "CCSD(T)": -8.4}, "spread_across_methods_in_powers_of_ten": 2.5, "in_ωB97M-V": {"set_by": "the saddle", "ΔH_kJ_per_mol": 285, "log10_of_the_prefactor_of_exp(−ΔH/RT)_per_s": 13.4}}}, "species": [{"species": "AsH2(NHtBu)", "name": "(tert-butylamino)arsine", "formula": "C4H12AsN", "spin": "singlet", "starts_relaxed": {"by the learned potential": 32, "by DFT, until clearly higher": 2}, "in_PBE0-D3(BJ)": {"bonds_to_the_centre": [{"ligand": "H", "count": 1, "distances_Å": {"As–H": 1.534}, "bond_order": 0.94, "relaxed_force_constant_N_per_m": 255, "ligand's_intrinsic_charge_e": -0.07}, {"ligand": "H", "count": 1, "distances_Å": {"As–H": 1.52}, "bond_order": 0.96, "relaxed_force_constant_N_per_m": 276, "ligand's_intrinsic_charge_e": -0.04}, {"ligand": "NHtBu", "count": 1, "distances_Å": {"As–N": 1.843}, "bond_order": 0.96, "relaxed_force_constant_N_per_m": 290, "ligand's_intrinsic_charge_e": -0.26}], "angles_degrees": {"H–As–H": [91], "H–As–N": [97, 102]}, "centre's_charge_e": {"intrinsic": 0.37, "Bader": 1.05}, "dipole_moment_D": 1.12, "highest_filled_level_eV": -6.76, "orbital_gap_eV": 6.42, "zero_point_energy_kJ_per_mol": 405.3, "entropy_at_298_K_J_per_mol_K": 381, "strongest_harmonic_infrared_bands_[cm⁻¹,km/mol]": [[539, 54], [1256, 89], [2109, 140], [2183, 106], [3134, 76]], "atoms_Å": "As 0.000 0.000 0.000; H 0.775 -0.974 -0.897; H -0.034 -1.020 1.127; C -1.634 -1.784 -2.537; C -2.271 -1.476 -1.183; C -3.766 -1.239 -1.367; C -2.057 -2.641 -0.230; N -1.731 -0.249 -0.583; H -0.556 -1.924 -2.440; H -1.810 -0.965 -3.240; H -2.052 -2.696 -2.969; H -4.244 -2.110 -1.818; H -4.240 -1.035 -0.406; H -3.945 -0.383 -2.025; H -0.996 -2.867 -0.107; H -2.477 -2.415 0.751; H -2.544 -3.537 -0.620; H -2.001 0.560 -1.125"}}, {"species": "AsH2(NH2)", "name": "aminoarsine", "formula": "H4AsN", "spin": "singlet", "starts_relaxed": {"by the learned potential": 24, "by DFT, until clearly higher": 3}, "in_PBE0-D3(BJ)": {"bonds_to_the_centre": [{"ligand": "H", "count": 1, "distances_Å": {"As–H": 1.533}, "bond_order": 0.95, "relaxed_force_constant_N_per_m": 257, "ligand's_intrinsic_charge_e": -0.06}, {"ligand": "H", "count": 1, "distances_Å": {"As–H": 1.52}, "bond_order": 0.97, "relaxed_force_constant_N_per_m": 279, "ligand's_intrinsic_charge_e": -0.03}, {"ligand": "NH2", "count": 1, "distances_Å": {"As–N": 1.856}, "bond_order": 0.96, "relaxed_force_constant_N_per_m": 277, "ligand's_intrinsic_charge_e": -0.28}], "angles_degrees": {"H–As–H": [91], "H–As–N": [95, 101]}, "centre's_charge_e": {"intrinsic": 0.37, "Bader": 1.06}, "dipole_moment_D": 1.23, "highest_filled_level_eV": -7.53, "orbital_gap_eV": 6.96, "zero_point_energy_kJ_per_mol": 109.4, "entropy_at_298_K_J_per_mol_K": 273, "strongest_harmonic_infrared_bands_[cm⁻¹,km/mol]": [[572, 129], [819, 32], [1010, 27], [2118, 171], [2188, 119]], "atoms_Å": "As 0.000 0.000 0.000; H 0.717 -1.212 0.605; H 1.125 0.923 0.440; N -1.149 0.458 1.383; H -0.820 0.201 2.303; H -2.055 0.036 1.237"}}, {"species": "Me2C=CH2", "name": "isobutene", "formula": "C4H8", "smiles": "C=C(C)C", "spin": "singlet"}], "run_times": ["search over shapes, conformers and spins, with the learned potential OrbMol-v2, 3 runs (6 to 18 atoms): 18 to 67 s each on 4 vCPUs (AMD EPYC, Intel Xeon).", "PBE0-D3(BJ) relaxations and vibrations, in the DFT code (18 atoms): 141 s on 8 vCPUs (AMD EPYC).", "single points in four functionals, with PBE0's charges and bond orders, in the DFT code, 2 runs (18 atoms): 88 to 110 s each on 8 vCPUs (AMD EPYC).", "PBE0-D3(BJ) relaxations and vibrations, in the DFT code, 2 runs (6 to 12 atoms): 16 to 71 s each on 4 vCPUs (AMD EPYC).", "single points in four functionals, with PBE0's charges and bond orders, in the DFT code, 2 runs (6 to 12 atoms): 44 to 53 s each on 4 vCPUs (AMD EPYC).", "CCSD(T) in a triple-zeta basis, and MP2 in a quadruple-zeta one, in the DFT code, 2 runs (18 atoms): 134 to 188 s each on 16 vCPUs (AMD EPYC).", "CCSD(T) in a triple-zeta basis, and MP2 in a quadruple-zeta one, in the DFT code, 2 runs (6 to 12 atoms): 6 to 16 s each on 8 vCPUs (AMD EPYC).", "search for the saddle point, with the learned potential OrbMol-v2 (18 atoms): 327 s on 4 vCPUs (AMD EPYC).", "PBE0-D3(BJ) saddle search and vibrations, in the DFT code (18 atoms): 122 s on 8 vCPUs (AMD EPYC)."]}